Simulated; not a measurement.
{"formula": "Na4Cr3UO14", "space_group": "P-1", "property": "orbital make-up of the electronic states", "method": {"name": "r²SCAN, with Löwdin's projections of the states", "program": "our DFT code", "known_error": "In our tests on 61 crystals, our DFT code and VASP agreed within 0.05 eV on a centre and 1 point on a share nine times in ten, but another choice of orbitals often changes a share by 10 to 60% of itself, and typically moves a centre by 0.1 eV, or by 0.3 for an early metal's d and 0.7 for a metal's p."}, "notes": ["Our DFT code projects the states on free atoms' orbitals, made orthogonal by Löwdin's method, and our own script averages over energy, so counts and shares are approximate.", "A shell's centre is the mean energy of the middle 80% of its filled states, over all its element's atoms, and its marks are the means around their 10% and 90% points. Its count includes its share of the bonds, so a formally empty shell has one too.", "What a shell has below the lowest energy that is counted, as in the 2s bands of N, O and F, is left out, so its count can be short.", "Energies are from the valence-band top, and states are counted down to −12 eV. A shell may have gaps between its marks, so its centre is a mean and needn't be a level. Weight in a distant band can pull a mark far out, and the centre too.", "In reality the 5f states of U are much changed by spin–orbit coupling and by correlation, which are left out, so their figures are only a rough guide.", "The shares of the highest filled and the lowest empty state are means over any states that are degenerate with them. Those within 0.3 eV can differ, since a flatter band nearby can outweigh that state.", "The rest of the states lies in shells that aren't named, such as most elements' outer s, or in no orbital, as between the atoms. Most metals' empty p shells aren't projected on, so their neighbours' counts and shares take in part of that weight.", "The d shell of U is wide enough to take in part of the neighbours' states, so its weight in the filled states can be too high.", "The remaining notes are on the crystal's structure and ground state.", "Where empty 5f levels set the gap, that in r²SCAN can be far narrower than a hybrid functional's, and we haven't tested it against measurement.", "With spin–orbit coupling a gap in r²SCAN is usually too narrow, so it needn't be nearer the real one than the gap without."], "caution": "The crystal's structure or ground state is in some doubt; see the notes after the results.", "values": {"filled_shells": {"Cr 3d": {"electrons_per_atom": 3.9, "centre_eV": -3.57, "lower_mark_eV": -4.2, "upper_mark_eV": -2.7}, "U 6d": {"electrons_per_atom": 1.6, "centre_eV": -3.41, "lower_mark_eV": -4.3, "upper_mark_eV": -1.9}, "U 5f": {"electrons_per_atom": 2.6, "centre_eV": -1.82, "lower_mark_eV": -3.4, "upper_mark_eV": -0.5}, "O 2p": {"electrons_per_atom": 4.7, "centre_eV": -2.04, "lower_mark_eV": -3.9, "upper_mark_eV": -0.3}}, "shares_within_0.3_eV_of_the_valence_band_top_percent": {"O 2p": 96, "U 5f": 1, "the rest": 2}, "shares_within_0.3_eV_of_the_conduction_band_bottom_percent": {"U 5f": 80, "Cr 3d": 10, "O 2p": 7, "the rest": 1}, "shares_of_the_highest_filled_state_percent": {"O 2p": 97, "U 5f": 2, "Cr 3d": 1, "the rest": 1}, "shares_of_the_lowest_empty_state_percent": {"U 5f": 81, "Cr 3d": 12, "O 2p": 6, "the rest": 1}}, "structure": {"cell": {"a": 7.122, "b": 8.449, "c": 11.494, "alpha": 80.51, "beta": 79.11, "gamma": 69.58}, "sites": [["Na", "2i", 0.0433, 0.4102, 0.1754], ["Na", "2i", 0.2206, 0.9632, 0.7147], ["Na", "2i", 0.2686, 0.7187, 0.0146], ["Na", "2i", 0.3459, 0.3496, 0.5426], ["Cr", "2i", 0.0214, 0.7631, 0.544], ["Cr", "2i", 0.2519, 0.1621, 0.9762], ["Cr", "2i", 0.4788, 0.5812, 0.7606], ["U", "2i", 0.3178, 0.8817, 0.2658], ["O", "2i", 0.0473, 0.5748, 0.6124], ["O", "2i", 0.0502, 0.0973, 0.3545], ["O", "2i", 0.063, 0.3312, 0.9491], ["O", "2i", 0.1274, 0.8306, 0.2114], ["O", "2i", 0.1444, 0.1851, 0.545], ["O", "2i", 0.2293, 0.0043, 0.925], ["O", "2i", 0.2421, 0.7659, 0.466], ["O", "2i", 0.247, 0.6732, 0.8224], ["O", "2i", 0.2509, 0.1267, 0.1234], ["O", "2i", 0.369, 0.4639, 0.1403], ["O", "2i", 0.4638, 0.2865, 0.3467], ["O", "2i", 0.4688, 0.194, 0.9119], ["O", "2i", 0.4851, 0.0774, 0.6792], ["O", "2i", 0.507, 0.5951, 0.2962]], "relaxed_in": "r²SCAN", "starting_structure": "a measured one from the Crystallography Open Database"}, "ground_state": {"method": "r²SCAN", "program": "our DFT code", "energy_above_hull_meV_per_atom": 0, "magnetic_order": "none"}, "notes_on_the_results": {"notes": ["The remaining notes are on the crystal's structure and ground state.", "The ground state's band edges weren't searched for again with spin–orbit coupling, so its gap with that may be too wide."]}, "run_times": {"this_property": ["Our DFT code, r²SCAN single point with density of states (44 atoms, 48 k-points, 315-point k-mesh for the density of states): 4.1 min on 16 vCPUs (AMD EPYC)."]}}